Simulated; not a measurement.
{"formula": "BaFe2S4", "space_group": "I4/m", "property": "lattice thermal conductivity", "of": {"temperature_K": 300}, "method": {"name": "harmonic phonons by finite displacements in r²SCAN", "program": "Our DFT code for the forces and phonopy 4.13 for the interpolation, with our own scripts for the force constants and sums", "known_error": "In our tests of r²SCAN, 11 of 136 crystals with a measured structure had an imaginary mode, and in 7 crystals whose lowest mode was at 20i to 73i cm⁻¹, VASP's lay within 9 cm⁻¹ of it."}, "notes": ["The remaining notes are on the crystal's structure and ground state.", "A real form can lie above another if it is made at high pressure or temperature. DFT can also misrank two forms, as r²SCAN puts rutile above anatase, and hcp Co above bcc.", "r²SCAN can choose the wrong magnetic order, or give one to a crystal that really has none."], "caution": "Some of these results are doubtful; see the notes after them.", "values": {"conductivity_W_per_m_K": null}, "structure": {"cell": {"a": 7.752, "c": 5.351}, "sites": [["Ba", "2a", 0, 0, 0], ["Fe", "4d", 0, 0.5, 0.25], ["S", "8h", 0.1945, 0.3801, 0]], "relaxed_in": "r²SCAN", "starting_structure": "a calculated one from the Materials Project"}, "ground_state": {"method": "r²SCAN", "program": "our DFT code", "energy_above_hull_meV_per_atom": 9, "magnetic_order": "antiferromagnetic"}, "notes_on_the_results": {"notes": ["No conductivity was calculated, since the Boltzmann equation needs every phonon to be real.", "There are imaginary modes at 3 of the 4 wavevectors that were calculated. The lowest calculated mode is 27i cm⁻¹ at Γ. It has 64% of its kinetic energy on Ba, 20% on S and 17% on Fe, and moves the atoms mostly along c. Ba moves furthest. So the crystal would distort at 0 K, unless zero-point motion prevents it. Heat can make such a structure stable, which harmonic phonons can't show.", "The remaining notes are on the crystal's structure and ground state.", "The crystal lies 9 meV per atom above another structure of this formula, one from the Materials Project in space group I422.", "Without a U, the gap in r²SCAN of a compound with moments on an open d shell can be several times too narrow."]}, "run_times": {"this_property": ["Our DFT code, r²SCAN single point, 9 runs (7 atoms, 128 k-points, spin-polarised): 30 to 47 s each on 4 vCPUs (AMD EPYC), summing to 5.1 min.", "Our DFT code, r²SCAN single point, 23 runs (14 atoms, 64 k-points, spin-polarised): 16 to 27 s each on 16 vCPUs (AMD EPYC), summing to 7.9 min.", "Our DFT code, PBEsol+U single point, 2 runs (7 atoms, spin-polarised): 10 s (81 k-points) and 15 s (256 k-points) on 4 vCPUs (AMD EPYC).", "Our DFT code, PBEsol+U relaxation (7 atoms, 81 k-points, spin-polarised, 6 steps): 16 s on 4 vCPUs (AMD EPYC).", "Our DFT code, PBEsol+U single point with band energies, 3 runs (7 atoms, 256 k-points, spin-polarised): from 20 s (bands at 15 k-points) to 27 s (bands at 62 k-points) on 4 vCPUs (AMD EPYC), summing to 70 s.", "Our DFT code, PBEsol+U DFPT permittivity and Born charges with their ground state (7 atoms, 160 k-points, 640-point k-mesh for the field's response in a reduced basis, 1,536-point k-mesh for the sum of the electric susceptibility, spin-polarised): 3.3 min on 16 vCPUs (AMD EPYC).", "phonopy, phonon spectrum and thermal properties from given force constants (7 atoms): 2 s on 4 vCPUs (AMD EPYC).", "phonopy, phonon density of states from given force constants (7 atoms): 2 s on 4 vCPUs (AMD EPYC).", "Together these used 3.5 vCPU-hours."]}}